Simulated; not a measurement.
{"formula": "Fr2NaCeBr6", "space_group": "Fm-3m", "property": "band gap", "method": {"name": "HSE06, without phonons or spin–orbit coupling", "program": "dft", "known_error": "We have no test on such magnets, and in our tests on 44 magnetic insulators of 3d metals HSE06 missed the measured gap by 0.7 eV on average."}, "notes": ["Spin–orbit coupling, which is left out, splits a partly filled f shell, and may change this gap markedly.", "The remaining notes are on the crystal's structure and ground state.", "Nearly all the compounds of Fr from which the hull is built are copies of like elements' compounds, so a missing competing phase is likelier than usual.", "r²SCAN+U can choose the wrong magnetic order, or give one to a crystal that really has none."], "caution": "The crystal's structure or ground state is in some doubt; see the notes after the results.", "values": {"band_gap_eV": 4.81, "gap_type": "direct", "valence_top_at": "L", "conduction_bottom_at": "L", "least_direct_gap_eV": 4.81, "band_gap_with_spin_orbit_eV": null, "sizes_of_the_largest_moments_within_atomic_spheres_μB": {"Ce": 0.99}}, "structure": {"cell": {"a": 11.59}, "sites": [["Fr", "8c", 0.25, 0.25, 0.25], ["Na", "4a", 0, 0, 0], ["Ce", "4b", 0.5, 0.5, 0.5], ["Br", "24e", 0.2501, 0, 0]], "relaxed_in": "r²SCAN+U (U = 1 eV on Ce)", "starting_structure": "a guess, made by putting other elements into another crystal's structure, with its cell estimated from like compounds, by learned potentials and a fit to DFT's volumes"}, "ground_state": {"method": "r²SCAN+U", "program": "dft", "energy_above_hull_meV_per_atom": 0, "band_gap_eV": 2.12, "band_gap_with_spin_orbit_eV": 2.07, "magnetic_order": "ferromagnetic", "kind_of_order_is_decided_in_this_method": false}, "notes_on_the_results": {"notes": ["Both edges belong to the majority spin.", "The valence bands are as high at W, to within 0.01 eV.", "HSE06 with spin–orbit coupling isn't set up here for magnets. The change that the coupling makes in r²SCAN+U would leave a gap of 4.75 eV, but what it does to this partly filled shell there needn't hold in HSE06.", "The remaining notes are on the crystal's structure and ground state.", "The magnetic order is undecided, since the lowest states are too close to rank with confidence. The spins lie 8.2 Å or more apart and hardly couple, so they would be paramagnetic at all but the lowest temperatures."]}, "run_times": {"this_property": ["HSE06 single point with band energies (10 atoms, 16 k-points, bands at 2 k-points, spin-polarised): 3.7 min on 16 vCPUs (AMD EPYC)."]}}